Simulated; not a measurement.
{"formula": "Mg(IO3)2", "space_group": "P2_1", "property": "second-order optical susceptibility", "method": {"name": "r²SCAN perturbation theory to third order, for the electrons at low frequency with the ions held", "program": "The DFT code, with our own scripts for the figures over directions", "known_error": "In our tests on 17 crystals with gaps over 1.5 eV in r²SCAN, a main entry was typically 15% from the one measured with infrared light and at worst 3 times it, in NaNO₂, and small entries were far rougher."}, "notes": ["The response has local fields but no excitons, and keeps r²SCAN's own gap, which is about 4.1 eV on its k-mesh, though a mesh can miss the band edges.", "d is half of χ⁽²⁾, in Voigt's notation with x, y and z along a, b and c. Symmetry, and Kleinman's at low frequency, gives the entries that aren't listed, and all change sign in the inverted crystal.", "A powder's d is Kurtz and Perry's root mean square over orientations, which ignores phase matching. The largest d is a size, without its sign.", "The values leave out spin–orbit coupling.", "The remaining notes are on the crystal's structure and ground state.", "The gap in r²SCAN is typically 20 to 30% too narrow, by our tests."], "caution": "The crystal's structure or ground state is in some doubt; see the notes after the results.", "values": {"powder_d_pm_per_V": 8.19, "largest_d_with_pump_and_harmonic_polarised_alike_pm_per_V": 10.1, "light_polarised_for_that_d": "at θ = 45° from z and φ = 89° from x", "d_pm_per_V": {"d22": -7.16, "d23": -7.14, "d16": -6.61, "d14": -0.01}, "refractive_indices_for_light_polarised": {"along b": 1.789, "at θ = 69° from z and φ = 180° from x": 1.883, "at θ = 21° from z and φ = 0° from x": 1.897}, "miller_ratio_pm_per_V": 0.558}, "structure": {"cell": {"a": 5.506, "b": 5.161, "c": 9.457, "beta": 90.33}, "sites": [["Mg", "2a", 0.2325, 0, 0.2455], ["I", "2a", 0.2622, 0.5734, 0.5669], ["I", "2a", 0.2697, 0.0924, 0.8994], ["O", "2a", 0.0127, 0.2331, 0.3731], ["O", "2a", 0.089, 0.2875, 0.7786], ["O", "2a", 0.1567, 0.2143, 0.0662], ["O", "2a", 0.3322, 0.7843, 0.4195], ["O", "2a", 0.4494, 0.7764, 0.1073], ["O", "2a", 0.4712, 0.7216, 0.6925]], "relaxed_in": "r²SCAN", "starting_structure": "a calculated one from the Materials Project"}, "ground_state": {"method": "r²SCAN", "program": "dft", "energy_above_hull_meV_per_atom": 0, "magnetic_order": "none"}, "notes_on_the_results": {"notes": ["Miller's ratio is the powder's d over the cube of the mean linear susceptibility. The run bounds its own numerical error at 0.01 pm/V in an entry of d.", "The remaining notes are on the crystal's structure and ground state.", "Only estimates put some other structures of this formula higher, so one may still be lower. They rest on stored DFT results in the DFT code's r²SCAN+rVV10, shifted by a fit to the scale of the DFT code's r²SCAN. Only the shift depends on structures that a learned potential relaxed."]}, "run_times": {"this_property": ["r²SCAN DFPT Raman tensors and χ⁽²⁾ with their ground state (18 atoms, 18 k-points, 48-point k-mesh for the density and further k-points of its own for the field's response): 61 s on 16 vCPUs (AMD EPYC)."]}}